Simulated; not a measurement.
{"formula": "LaNi2PN", "space_group": "Cmcm", "property": "Bader charges", "method": {"name": "r²SCAN, with Bader's analysis of the density", "program": "our DFT code", "known_error": "In our tests on over 100 crystals, our DFT code's and VASP's mean charges of an element differed by 0.01 e in the median, and by about 0.3 e at most, in perchlorates, where our DFT code's match a calculation with all the electrons."}, "notes": ["A Bader charge is not an oxidation state: in a salt it's usually smaller, and in an alloy it also counts how the atoms share the space.", "Our own script averages the atoms' charges, and gives any maximum of the density on a bond between two like atoms of a non-metal or metalloid to those atoms.", "Electrons between the atoms, as in an electride, count as an atom's unless the density has a maximum there."], "values": {"mean_charges_e": {"La": 1.74, "Ni": 0.24, "P": -0.7, "N": -1.51}, "mean_basin_volumes_Å3": {"La": 17.9, "Ni": 11.3, "P": 16.3, "N": 11.9}}, "structure": {"cell": {"a": 3.637, "b": 11.182, "c": 6.744}, "sites": [["La", "4c", 0, 0.4589, 0.25], ["Ni", "8f", 0, 0.1762, 0.0563], ["P", "4c", 0, 0.7306, 0.25], ["N", "4a", 0, 0, 0]], "relaxed_in": "r²SCAN", "starting_structure": "a calculated one from the Alexandria database"}, "ground_state": {"method": "r²SCAN", "program": "our DFT code", "energy_above_hull_meV_per_atom": 101, "magnetic_order": "none"}, "run_times": {"this_property": ["Our DFT code, r²SCAN single point with Bader charges (10 atoms, 750 k-points): 62 s on 4 vCPUs (Intel Xeon)."]}}